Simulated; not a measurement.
{"formula": "NaEuRhH6", "space_group": "F-43m", "property": "band gap", "method": {"name": "HSE06, without phonons or spin–orbit coupling", "program": "our DFT code", "known_error": "In our tests on three rock-salt chalcogenides of divalent europium, HSE06's gap was 1 to 1.5 eV narrower than the measured one, and we have no test on its other compounds."}, "notes": ["With divalent europium this gap depends on the code: VASP's is usually about 0.3 eV narrower than our DFT code's.", "HSE06 with spin–orbit coupling isn't set up here for magnets.", "The remaining notes are on the crystal's structure and ground state.", "r²SCAN can make the volume of a compound of divalent Eu 5% too small.", "r²SCAN can choose the wrong magnetic order in a metal."], "caution": "The crystal's structure or ground state is in some doubt; see the notes after the results.", "values": {"band_gap_eV": 1.49, "gap_type": "direct", "valence_top_at": "X", "conduction_bottom_at": "X", "least_direct_gap_eV": 1.49, "band_gap_with_spin_orbit_eV": null}, "structure": {"cell": {"a": 7.332}, "sites": [["Na", "4a", 0, 0, 0], ["Eu", "4b", 0.5, 0.5, 0.5], ["Rh", "4c", 0.25, 0.25, 0.25], ["H", "24g", 0.0233, 0.25, 0.25]], "relaxed_in": "r²SCAN", "starting_structure": "a calculated one, made by putting other elements into a structure from the Materials Project or the Crystallography Open Database and relaxing it with the learned potential PET-OMat"}, "ground_state": {"method": "r²SCAN", "program": "our DFT code", "energy_above_hull_meV_per_atom": 0, "band_gap_eV": 0.0, "magnetic_order": "ferromagnetic"}, "notes_on_the_results": {"notes": ["Both edges belong to the majority spin.", "The structure was relaxed as a metal's, since r²SCAN leaves it no gap.", "The remaining notes are on the crystal's structure and ground state.", "r²SCAN puts europium's filled 4f states too high, which often closes a gap, and then makes its magnetic order unreliable. In that functional the crystal's electrons nearly fill whole bands, so the real one may well be a semiconductor."]}, "run_times": {"this_property": ["Our DFT code, HSE06 single point with band energies (9 atoms, 6×6×6 k-mesh, bands at 1 k-point, spin-polarised): 23 s on 16 vCPUs (Intel Xeon)."]}}